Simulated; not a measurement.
{"formula": "Ca3Pd2Au4", "space_group": "C2/m", "property": "orbital make-up of the electronic states", "method": {"name": "r²SCAN, with Löwdin's projections of the states", "program": "our DFT code", "known_error": "In our tests on 61 crystals, our DFT code and VASP agreed within 0.05 eV on a centre and 1 point on a share nine times in ten, but another choice of orbitals often changes a share by 10 to 60% of itself, and typically moves a centre by 0.1 eV, or by 0.3 for an early metal's d and 0.7 for a metal's p."}, "notes": ["Our DFT code projects the states on free atoms' orbitals, made orthogonal by Löwdin's method, and our own script averages over energy, so counts and shares are approximate.", "A shell's centre is the mean energy of the middle 80% of its filled states, over all its element's atoms, and its marks are the means around their 10% and 90% points. Its count includes its share of the bonds, so a formally empty shell has one too.", "Energies are from the Fermi level, and states are counted down to −12 eV. A shell may have gaps between its marks, so its centre is a mean and needn't be a level. Weight in a distant band can pull a mark far out, and the centre too.", "Densities of states are of both spins, and are converged to about 5%, except beside narrow peaks and in dips. Those at the Fermi level are averaged over about 0.1 eV, so beside a steep edge they take in its tail.", "The empty d shell of Ca is projected on for the shares, and not for the counts.", "The d shell of Ca is wide enough to take in part of the neighbours' states, so its weight at the Fermi level can be too high.", "These states are calculated without spin–orbit coupling, which would split Au 5d."], "caution": "Some of these results are doubtful; see the notes after them.", "structure": {"cell": {"a": 10.139, "b": 4.584, "c": 8.715, "beta": 100.98}, "sites": [["Ca", "2a", 0, 0, 0], ["Ca", "4i", 0.3849, 0, 0.6206], ["Pd", "4i", 0.2839, 0, 0.2455], ["Au", "4i", 0.0931, 0, 0.6335], ["Au", "4i", 0.2874, 0, 0.9232]], "relaxed_in": "r²SCAN", "starting_structure": "a calculated one from the Alexandria database"}, "values": {"filled_shells": {"Pd 4d": {"electrons_per_atom": 9.6, "centre_eV": -2.38, "lower_mark_eV": -4.7, "upper_mark_eV": -1.4}, "Au 5d": {"electrons_per_atom": 9.8, "centre_eV": -4.64, "lower_mark_eV": -5.8, "upper_mark_eV": -2.9}}, "states_at_the_fermi_level_per_eV_per_atom": 0.39, "mean_states_per_eV_per_atom_in_ranges_from_the_fermi_level": {"−1.5 to 0 eV": 0.41, "−0.3 to 0 eV": 0.37, "0 to 0.3 eV": 0.34, "0 to 1.5 eV": 0.43}, "shares_at_the_fermi_level_percent": {"Ca 3d": 25, "Pd 4d": 13, "Au 5d": 10, "the rest": 52}, "states_at_the_fermi_level_per_eV_per_atom_of_its_element": {"Ca 3d": 0.29, "Pd 4d": 0.23, "Au 5d": 0.087}}, "ground_state": {"method": "r²SCAN", "program": "our DFT code", "energy_above_hull_meV_per_atom": 76, "magnetic_order": "none"}, "notes_on_the_results": {"notes": ["Within 1.5 eV of the Fermi level the density of states, per eV and atom and averaged over about 0.1 eV, is highest (0.98) at the lower end of that range. Within 1.5 eV of the Fermi level it is lowest (0.30) at −1.15 eV.", "The rest of the states lies in shells that aren't named, such as most elements' outer s, or in no orbital, as between the atoms. At the Fermi level it is so large that the named shells are a poor description. Most metals' empty p shells aren't projected on, so their neighbours' counts and shares take in part of that weight."]}, "run_times": {"this_property": ["Our DFT code, r²SCAN single point with density of states, 2 runs (9 atoms, 324 k-points, 2,048-point k-mesh for the density of states): 28 to 43 s each on 16 vCPUs (AMD EPYC).", "Of these, the runs added for the analysis of the shells (methods run: r²SCAN) used 11 vCPU-minutes.", "Of these, the runs added for the analysis of the Fermi level (methods run: r²SCAN) used 7.5 vCPU-minutes.", "A calculation may also rest on runs that weren't added for it."]}}